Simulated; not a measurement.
{"formula": "Mn2Ru3Ga", "space_group": "Cmmm", "property": "electric field gradients and quadrupole couplings", "method": {"name": "r²SCAN", "program": "dft", "known_error": "In our tests on 74 crystals, none a known magnet or with a U, 83 quadrupole couplings lay typically 10% from the measured ones, but small ones can be far off, and in four salts with nearly degenerate d orbitals Fe's Mössbauer splittings were mostly 1.6 to 3 times too large."}, "notes": ["The gradients are for atoms at rest. Vzz is the tensor's principal value of largest size. A coupling is the size of eQVzz/h, for the isotope's tabulated quadrupole moment Q (Stone, IAEA, INDC(NDS)-0833, 2021). A site's number counts its element's sites in the structure's order.", "The gradients are those of the magnetic state, whose order, uneven filling of the orbitals or slight distortion can give a site a gradient or an asymmetry that the structure's symmetry forbids. Where it makes a site's atoms differ, the largest is given. An NQR line leaves out the hyperfine field of that order, which would split it.", "The remaining notes are on the crystal's structure and ground state.", "r²SCAN can give a metal moments that are too large, or that the real one lacks, and can choose the wrong order.", "r²SCAN's large moments on Mn made several metals' volumes over 5% too large in our tests."], "caution": "Some of these results are doubtful; see the notes after them.", "values": {"sites": {"Mn": {"Vzz_1e21_V_per_m2": -0.76, "asymmetry": 0.71, "isotope": "55Mn", "quadrupole_coupling_size_MHz": 6.08, "highest_NQR_line_MHz": 1.69}, "Ru1": {"Vzz_1e21_V_per_m2": -2.71, "asymmetry": 0.51, "isotope": "101Ru", "quadrupole_coupling_size_MHz": 30.1, "highest_NQR_line_MHz": 8.63}, "Ru2": {"Vzz_1e21_V_per_m2": 2.37, "asymmetry": 0.96, "isotope": "101Ru", "quadrupole_coupling_size_MHz": 26.4, "highest_NQR_line_MHz": 7.03}, "Ga": {"Vzz_1e21_V_per_m2": 2.04, "asymmetry": 0.46, "Vzz_axis": "along c", "isotope": "69Ga", "quadrupole_coupling_size_MHz": 8.45, "highest_NQR_line_MHz": 4.37}}}, "structure": {"cell": {"a": 4.21, "b": 12.629, "c": 3.019}, "sites": [["Mn", "4i", 0, 0.3319, 0], ["Ru", "2c", 0.5, 0, 0.5], ["Ru", "4j", 0, 0.1673, 0.5], ["Ga", "2a", 0, 0, 0]], "relaxed_in": "r²SCAN", "starting_structure": "a calculated one from the Alexandria database"}, "ground_state": {"method": "r²SCAN", "program": "dft", "energy_above_hull_meV_per_atom": 31, "magnetic_order": "antiferromagnetic"}, "notes_on_the_results": {"notes": ["By Löwdin's projections, Ga's p orbital along the axis of Vzz holds 0.74 electrons, and the two across it 0.88 each on average. These counts move charge from anions to cations, so they compare only between sites with like neighbours, and to about 0.03 electron. In our tests an imbalance of under 0.2 electron followed the gradient poorly.", "At Mn, Ru1 and Ru2, a coarser mesh of k-points may change the gradient by up to a quarter, or by 0.04 × 10²¹ V/m² where it is small.", "Where the asymmetry is near 1, Vzz's sign and axis say little."]}, "run_times": {"this_property": ["r²SCAN single point with electric field gradients, 2 runs (12 atoms, spin-polarised): 23 s (540 k-points) and 39 s (1,152 k-points) on 16 vCPUs (AMD EPYC).", "r²SCAN single point (12 atoms, 540 k-points, spin-polarised): 33 s on 16 vCPUs (AMD EPYC).", "Together these used 25 vCPU-minutes."]}}